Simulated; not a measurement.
{"material": "amorphous SiO₂/largely crystalline HfO₂ with an oxide layer of Cs, at 3.6×10¹⁴ cations/cm²", "family": "thinner and thicker dipole layers between amorphous silica and largely crystalline hafnia", "design": {"dopant": "Cs", "codopant": null, "share": 50, "cations": 4}, "added_cations_1e14_per_cm2": {"Cs": 3.63}, "method": "Learned potentials made this structure. NEP89 quenched the two films, and PET-MAD relaxed them, and then, with every mass set to 25 u, melted the middle of the stack at 5000 K, held it at 3200 K for 4.5 ps, cooled it to 1400 K in 9 ps and then to 100 K, and relaxed it. r²SCAN at 500 eV (PAW, Γ point, dipole correction) then relaxed it for up to 12 steps, towards 0.12 eV/Å. Atoms tagged 0 stayed where the potentials put them, and those tagged 2 moved as one body. The undoped stacks' and crystalline oxides' values were calculated beforehand in the DFT code, with the same PAW files. A threshold shift is the vacuum step of a blank, which is the same stack with a layer of HfO₂, less this stack's. The blank's layer has as many cations as this one. What HSE06 adds to the blank is taken from a blank with eight. No cell was tested for whether bonds still join the silica to the hafnia.", "check_against_measurements": "At this dose the method failed its check. With La, Al and Y, mean shifts from the blank were 0.165 V off, where predicting no shift gives 0.166, though the three came out in the measured order. From the stack with no layer, which wasn't the check's zero, they were 0.05 V off. The measured values were interpolated or scaled from other doses, and the other elements and quantities are unchecked at this one. No measured shift was compared for Cs.", "limits": "There is no silicon channel, gate metal or fixed charge, and the layer was put at the interface by hand. The potentials have no explicit long-range electrostatics. PET-MAD's energies favour large dipoles more than r²SCAN's do, so it probably exaggerates differences between layers. The slab's free faces can set its gap. The melt's height is fixed by an assumed volume for each oxide, which the added thickness mostly repeats.", "note": "This is one small glass. Its step scatters from glass to glass by 0.6 to 1.2 V, depending on the layer, so only the mean of many is a prediction. A state's shares are as the DFT code divides it among the atoms, and another division would give other shares.", "zero_of_the_shifts": "The blank only adds HfO₂ to HfO₂, which should shift nothing, yet its vacuum step lies 0.21 ± 0.05 V from that of the stack with no layer, for an unknown cause. So the zero of these shifts is unsure by about that much, and those from the blank were mostly more negative than the measured ones.", "threshold_shift_of_all_cells_V": {"mean": -1.535, "standard_error": 0.116, "cells": 126, "mean_from_the_stack_with_no_layer": -1.317}, "r2SCAN": {"vacuum_step_hafnia_less_silica_eV": 1.353, "slab_gap_eV": 2.555, "highest_filled_state_shares": {"O": 0.92, "Si": 0.0, "Hf": 0.06, "Cs": 0.02}, "lowest_empty_state_shares": {"O": 0.68, "Si": 0.29, "Hf": 0.0, "Cs": 0.02}, "threshold_shift_V": -2.74, "largest_force_left_eV_per_angstrom": 0.06, "dopants": {"Cs": {"effective_coordination_number": 5.06, "oxygen_bond_angstrom": 3.02, "share_of_its_oxygens_on_Si": 0.41, "share_of_its_oxygens_on_Hf": 0.64}}, "Si_O_Si_bridges": 47, "oxygens_on_one_Si": 2, "O_O_bonds": 0}, "structure_from_the_learned_potentials": {"cell_angstrom": [10.5, 10.5, 29.0], "elements": "O O Si O Si O O O O O Si Si O O O O O O O Si O O Si O O O O O Si O O O O Si O Si O Si O O Si O O O Si O O O Si O Si Si Si Si Si O O O O O O O O O Si Si Si Si O Si O Si O O O Hf O O O O O O O Hf Hf O O O O O Hf Hf O O O O O O Hf Hf O O Hf O Hf O O Hf Hf O Hf Hf O O Hf O Hf O O Hf O O O O O O Hf O Hf O O Hf O O O Hf O Hf Hf O O Hf Hf O Cs Cs Cs O Cs O", "tags": "111011001000011111000100110010101011101010011011010000000011000001111111212212121112222111212211112111111221122112221222212122221122111211222112111111", "positions_angstrom": [[2.228, 3.577, 12.268], [10.245, 4.683, 9.813], [2.364, 0.324, 9.79], [2.556, 7.418, 8.964], [1.645, 2.076, 12.345], [7.869, 1.451, 13.089], [2.048, 0.667, 8.137], [3.734, 3.728, 6.203], [1.432, 9.553, 10.131], [0.396, 8.59, 7.919], [4.088, 7.032, 8.613], [5.14, 9.681, 7.084], [4.251, 5.845, 7.526], [2.508, 1.352, 13.485], [4.229, 10.051, 14.422], [8.284, 3.917, 12.529], [0.151, 7.343, 10.115], [0.844, 5.71, 11.971], [7.866, 5.01, 7.814], [4.957, 4.532, 6.888], [5.914, 10.472, 8.286], [8.155, 10.495, 9.695], [1.022, 4.642, 8.777], [4.654, 8.32, 7.824], [6.549, 1.804, 10.899], [6.152, 8.831, 10.255], [7.579, 8.41, 8.115], [7.849, 2.363, 8.554], [8.999, 2.424, 12.368], [9.134, 9.117, 6.042], [0.047, 2.227, 12.88], [1.551, 3.405, 7.865], [7.158, 4.333, 10.174], [1.189, 8.236, 9.267], [5.886, 10.26, 12.288], [10.206, 5.989, 10.826], [4.507, 8.063, 11.967], [7.139, 3.821, 8.634], [3.567, 5.693, 12.056], [9.204, 5.132, 5.671], [2.229, 4.978, 11.498], [6.347, 9.361, 6.009], [3.873, 10.435, 6.411], [2.246, 4.888, 9.866], [4.996, 9.435, 11.223], [7.524, 7.031, 5.928], [6.208, 5.819, 12.103], [1.832, 1.477, 10.823], [2.306, 0.413, 6.553], [3.859, 10.303, 10.375], [7.704, 5.474, 6.266], [7.001, 9.549, 9.109], [0.225, 5.644, 6.059], [2.143, 3.384, 6.323], [7.676, 8.526, 6.489], [5.615, 3.677, 8.104], [6.231, 4.824, 5.859], [2.024, 1.841, 5.82], [4.885, 6.491, 9.902], [9.153, 2.077, 10.806], [0.423, 7.21, 5.603], [0.58, 5.734, 7.653], [1.295, 9.807, 5.887], [1.266, 4.502, 5.494], [0.193, 8.676, 6.328], [4.843, 6.533, 11.511], [7.551, 5.046, 11.549], [7.89, 1.56, 9.958], [8.715, 6.166, 11.403], [6.321, 1.302, 12.456], [5.176, 1.942, 13.404], [3.97, 1.085, 14.346], [9.179, 6.946, 21.671], [2.328, 5.568, 17.866], [7.43, 9.699, 23.445], [5.682, 8.41, 23.065], [3.962, 8.32, 19.728], [2.184, 4.426, 21.481], [0.434, 8.375, 19.385], [3.934, 2.016, 23.504], [3.916, 3.062, 19.394], [5.775, 0.317, 17.784], [7.416, 5.578, 19.852], [9.186, 3.167, 23.069], [0.431, 0.582, 21.97], [5.688, 4.418, 21.484], [0.435, 2.016, 23.498], [2.366, 8.065, 17.768], [0.428, 0.342, 19.839], [7.45, 3.072, 19.652], [9.18, 8.411, 23.063], [9.178, 9.407, 19.303], [3.927, 9.7, 23.439], [7.431, 7.258, 23.492], [3.95, 0.359, 19.694], [2.104, 0.328, 17.802], [3.963, 5.557, 19.868], [7.4, 8.327, 19.695], [7.431, 5.827, 21.965], [7.445, 1.633, 18.255], [7.413, 0.357, 19.831], [5.785, 2.792, 17.741], [5.665, 9.499, 19.338], [0.414, 3.029, 19.672], [2.201, 9.453, 19.3], [3.929, 7.26, 23.491], [3.932, 4.456, 23.437], [2.154, 4.191, 19.316], [0.419, 1.604, 18.261], [0.427, 9.701, 23.436], [3.93, 5.829, 21.965], [7.41, 6.867, 18.302], [0.431, 5.548, 19.745], [7.436, 2.014, 23.506], [3.932, 0.582, 21.977], [0.433, 4.457, 23.432], [3.956, 6.885, 18.33], [5.685, 9.669, 21.486], [2.182, 6.949, 21.667], [5.686, 3.164, 23.072], [2.184, 1.696, 21.683], [9.163, 0.327, 17.837], [5.681, 6.942, 21.675], [8.991, 8.053, 17.745], [2.179, 9.672, 21.481], [9.184, 4.421, 21.482], [2.184, 3.168, 23.067], [5.685, 1.693, 21.69], [3.921, 1.622, 17.89], [9.199, 2.794, 17.765], [9.182, 1.697, 21.685], [7.433, 0.579, 21.978], [2.037, 2.817, 17.722], [9.066, 5.559, 17.85], [5.681, 8.042, 17.801], [2.18, 8.412, 23.06], [0.486, 6.767, 15.999], [5.672, 4.159, 19.312], [0.431, 5.831, 21.959], [7.436, 4.455, 23.44], [9.176, 9.672, 21.485], [9.211, 4.222, 19.346], [0.447, 6.848, 17.87], [0.432, 7.261, 23.487], [9.847, 4.45, 15.244], [3.728, 4.642, 15.303], [1.554, 9.123, 15.02], [5.659, 5.575, 17.849], [6.847, 9.386, 15.341], [3.883, 1.821, 15.782]]}, "structure_after_r2SCAN": {"cell_angstrom": [10.5, 10.5, 29.0], "elements": "O O Si O Si O O O O O Si Si O O O O O O O Si O O Si O O O O O Si O O O O Si O Si O Si O O Si O O O Si O O O Si O Si Si Si Si Si O O O O O O O O O Si Si Si Si O Si O Si O O O Hf O O O O O O O Hf Hf O O O O O Hf Hf O O O O O O Hf Hf O O Hf O Hf O O Hf Hf O Hf Hf O O Hf O Hf O O Hf O O O O O O Hf O Hf O O Hf O O O Hf O Hf Hf O O Hf Hf O Cs Cs Cs O Cs O", "tags": "111011001000011111000100110010101011101010011011010000000011000001111111212212121112222111212211112111111221122112221222212122221122111211222112111111", "positions_angstrom": [[2.241, 3.589, 12.199], [10.235, 4.68, 9.794], [2.363, 0.333, 9.802], [2.556, 7.418, 8.964], [1.624, 2.108, 12.302], [7.867, 1.492, 13.058], [2.048, 0.667, 8.137], [3.734, 3.728, 6.203], [1.444, 9.549, 10.126], [0.396, 8.59, 7.919], [4.088, 7.032, 8.613], [5.14, 9.681, 7.084], [4.251, 5.845, 7.526], [2.489, 1.37, 13.406], [4.221, 10.103, 14.267], [8.273, 3.949, 12.481], [0.147, 7.341, 10.097], [0.822, 5.709, 11.947], [7.866, 5.01, 7.814], [4.957, 4.532, 6.888], [5.914, 10.472, 8.286], [8.171, 10.491, 9.665], [1.022, 4.642, 8.777], [4.654, 8.32, 7.824], [6.554, 1.805, 10.852], [6.136, 8.848, 10.243], [7.579, 8.41, 8.115], [7.849, 2.363, 8.554], [8.996, 2.463, 12.352], [9.134, 9.117, 6.042], [0.044, 2.285, 12.848], [1.551, 3.405, 7.865], [7.131, 4.36, 10.156], [1.189, 8.236, 9.267], [5.964, 10.271, 12.254], [10.19, 5.991, 10.807], [4.51, 8.087, 11.961], [7.139, 3.821, 8.634], [3.54, 5.742, 12.023], [9.204, 5.132, 5.671], [2.22, 5.003, 11.479], [6.347, 9.361, 6.009], [3.873, 10.435, 6.411], [2.243, 4.912, 9.843], [5.002, 9.465, 11.246], [7.524, 7.031, 5.928], [6.199, 5.846, 12.096], [1.785, 1.501, 10.774], [2.306, 0.413, 6.553], [3.86, 10.335, 10.392], [7.704, 5.474, 6.266], [7.001, 9.549, 9.109], [0.225, 5.644, 6.059], [2.143, 3.384, 6.323], [7.676, 8.526, 6.489], [5.615, 3.677, 8.104], [6.231, 4.824, 5.859], [2.024, 1.841, 5.82], [4.891, 6.506, 9.897], [9.157, 2.091, 10.793], [0.423, 7.21, 5.603], [0.58, 5.734, 7.653], [1.295, 9.807, 5.887], [1.266, 4.502, 5.494], [0.193, 8.676, 6.328], [4.837, 6.562, 11.51], [7.531, 5.074, 11.528], [7.904, 1.553, 9.952], [8.692, 6.195, 11.35], [6.327, 1.33, 12.421], [5.147, 1.987, 13.283], [3.958, 1.138, 14.256], [9.157, 7.135, 21.509], [2.307, 5.762, 17.734], [7.407, 9.888, 23.283], [5.66, 8.599, 22.903], [3.937, 8.511, 19.574], [2.161, 4.615, 21.32], [0.405, 8.552, 19.219], [3.911, 2.205, 23.342], [3.894, 3.246, 19.242], [5.761, 0.505, 17.632], [7.388, 5.754, 19.684], [9.163, 3.356, 22.907], [0.409, 0.771, 21.809], [5.665, 4.607, 21.323], [0.413, 2.205, 23.336], [2.34, 8.26, 17.61], [0.398, 0.519, 19.67], [7.426, 3.254, 19.499], [9.158, 8.6, 22.902], [9.156, 9.601, 19.142], [3.904, 9.889, 23.277], [7.408, 7.447, 23.33], [3.93, 0.544, 19.524], [2.074, 0.518, 17.655], [3.948, 5.741, 19.701], [7.386, 8.508, 19.54], [7.409, 6.016, 21.803], [7.423, 1.83, 18.11], [7.399, 0.535, 19.659], [5.762, 2.986, 17.588], [5.65, 9.683, 19.191], [0.394, 3.214, 19.52], [2.167, 9.638, 19.15], [3.906, 7.449, 23.329], [3.909, 4.644, 23.275], [2.134, 4.375, 19.172], [0.398, 1.8, 18.115], [0.404, 9.89, 23.274], [3.907, 6.018, 21.803], [7.386, 7.059, 18.158], [0.403, 5.732, 19.564], [7.413, 2.203, 23.344], [3.91, 0.771, 21.815], [0.411, 4.646, 23.271], [3.936, 7.086, 18.187], [5.663, 9.858, 21.325], [2.16, 7.138, 21.505], [5.663, 3.353, 22.91], [2.162, 1.885, 21.521], [9.15, 0.522, 17.665], [5.659, 7.132, 21.513], [8.967, 8.249, 17.571], [2.156, 9.861, 21.319], [9.161, 4.61, 21.32], [2.162, 3.357, 22.905], [5.662, 1.882, 21.528], [3.909, 1.792, 17.781], [9.177, 2.994, 17.61], [9.16, 1.886, 21.523], [7.41, 0.768, 21.816], [2.018, 3.018, 17.556], [9.038, 5.75, 17.704], [5.66, 8.242, 17.653], [2.158, 8.601, 22.899], [0.487, 6.858, 15.848], [5.649, 4.355, 19.155], [0.408, 6.02, 21.798], [7.414, 4.644, 23.278], [9.153, 9.861, 21.323], [9.183, 4.405, 19.202], [0.42, 7.015, 17.734], [0.409, 7.45, 23.325], [9.666, 4.631, 15.183], [3.393, 4.75, 15.268], [1.428, 9.358, 15.027], [5.635, 5.769, 17.681], [6.862, 9.495, 15.282], [3.868, 1.914, 15.65]]}, "run_times": ["melt and quench of 2 cells with the learned potential PET-MAD, 64 runs (150 atoms): 2,106 to 4,467 s each on 4 vCPUs (AMD EPYC, Intel Xeon).", "r²SCAN relaxation, 127 runs (150 atoms): 109 to 1,030 s each on 16 vCPUs (AMD EPYC, Intel Xeon).", "HSE06 single point, 4 runs (150 atoms): 405 to 669 s each on 16 vCPUs (AMD EPYC, Intel Xeon)."]}